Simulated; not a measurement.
{"title": "the first reaction of H• near the Si–Ge back bond of (*Ge)₂SiH₂, on Si₀.₅Ge₀.₅(100)-(2×1), with one H on each dimer atom (after 1 H₂), at site 4", "sort": "an etchant's first reaction at a bond", "process": "chemical etching, by neutral molecules or atoms in a vacuum, with no ions, light or solvent", "equation": "the surface + H(g) → H (on the site's own Si53), with the surface's Ge45–Si53 (the named bond) parted", "notation": "A star marks an atom that is bound to the rest of the solid, a dot a dangling bond, and (g) one molecule or atom in the gas.", "surface": "Si₀.₅Ge₀.₅(100)-(2×1), with one H on each dimer atom. The surface had already been through (*Ge)₂(*GeH)SiH + H₂(g) → (*Ge)₂SiH₂ + *GeH₂. Each earlier step gave the lowest such product that a search found, whatever its barrier.", "molecules": ["H, hydrogen atom"], "method": {"slab": "The slab was cut from the bulk crystal, with 7 atomic layers and an H-capped back. The lowest 2 layers and their H are held. For this record DFT relaxed all but the 32 held atoms of the slab's 82 (Ge₂₈Si₂₈H₂₆), in a periodic cell of 11.07 by 11.07 Å at 90° (1.22 nm²) that is 25 Å high.", "dft": "Plane-wave PAW DFT, with a cutoff of 510 eV (around which the plane waves fade out), a 2×2 mesh of k-points shifted from Γ by 0.5 and 0.5 of a step, Gaussian smearing of 0.01 eV and a dipole correction. Each gas is one molecule in a box, at the same cutoff. Structures were converged on r²SCAN+rVV10's own forces, to 0.03 eV/Å unless a doubt says otherwise, by our optimiser, in which a learned potential only chooses the next point. Each energy is then a single point with a search for lower electronic states, magnetic ones included. The values in HSE06-D3(BJ), rev-vdW-DF2 and RPBE are such single points on r²SCAN+rVV10's structures, and not those methods' own minima or saddles. RPBE has no dispersion term, so can put a state that dispersion binds, as it does a large adsorbed molecule, far too high.", "search": "Paths were searched with the potential PET-MAD (PET-MAD-S 1.6, learned from r²SCAN without spin), with D3(BJ) added. From 3 choices of reacting atoms it relaxed 80 poses with the bonds half made, tried to climb from 10 of them to saddles, and drove the bonds from 10 other starts, and found 10 paths, repeats included. The choices were of these sorts: at the reacting atom; at its neighbour. One of the lowest paths was then tried in DFT. A lower path, or another reaction altogether, may exist. Any barrier between the gas and the path's start wasn't searched for in DFT. Beside those counts, a second search from 29 new starts, with another learned potential, offered DFT one further path. Paths that begin after some other reaction were refused.", "clusters": "A value “on a cluster” is the slab's in HSE06-D3(BJ), plus the named method's less HSE06-D3(BJ)'s on H15Ge3Si3, which is cut from each structure around the reacting atoms, with H on its 11 cut bonds. A gas is its own cluster. Those runs are the DFT code's, all-electron and scalar-relativistic, with the functionals in x2c-TZVPPall with added diffuse functions, and with no counterpoise correction. CCSD(T) is on restricted Hartree–Fock orbitals, with a frozen core and frozen natural orbitals, in x2c-TZVPPall, and MP2 adds the step to x2c-QZVPPall with diffuse functions, without extrapolating. Whatever the cluster leaves out, such as most of a molecule's binding by dispersion, stays the hybrid's. As a test of the cut, the change from r²SCAN+rVV10 to HSE06-D3(BJ) in the reaction energy differs by 0.01 eV between cluster and slab, or 0% of that value.", "zero_point_terms": "They are harmonic, from the vibrations of 6 atoms at and around the reacting bonds, with all the others held.", "warnings": "The optimiser's points go through the program's interface for dynamics, which can warn of a trajectory's energy whenever the search jumps to an unrelated structure. A real change of electronic state at a given structure shows against its single point, and is then listed as a doubt."}, "known_errors": ["For five abstractions of H from silanes and germane by H or Br atoms in the gas, whose measured activation energies are 0.03 to 0.22 eV, r²SCAN+rVV10 and HSE06-D3(BJ) gave no barrier, and CCSD(T) on r²SCAN+rVV10's paths was 67% too low, so all missed our mark. The highest step of one atom's removal didn't predict the measured activation energies of eight whole etches of Si and SiO₂, and missed our mark. Three of those, all by halogens or their atoms, had a stage for which no path to a stable product was found, and the other five were off by 0.8 eV on average (about 80%).", "In a random 44 steps with a whole barrier, a harder search from another seed moved that by a mean 0.04 eV (3%), and lowered no highest saddle by over 0.05 eV, but in two it found only a barrier 0.3 or 0.5 eV (5 or 48%) higher. Of eight with a partial or stray path, it lowered one by 1.05 eV (75% of those barriers' mean). Of 11 with no barrier, it gave a saddle in one. ", "Energies are electronic ones, extrapolated to no smearing, with no zero-point, thermal or entropy terms and no spin–orbit coupling. They hold for this slab and coverage, and the slab's size wasn't varied for this case.", "A surface that earlier steps prepared may not be in its lowest form. ", "Only this bond was searched, so the etchant may react more easily at another. "], "doubts": ["Semilocal DFT spreads an unpaired electron too widely, which usually lowers a radical's barriers, and can remove them.", "The alloy is one random arrangement, with each layer half Ge and every dimer Si–Ge, whereas Ge gathers at a real face.", "Some of these results are doubtful; see the notes after them."], "reacting_bonds": {"mechanism_searched": "A search for the cleavage of just this bond found no path from the whole etchant and surface. So this one asked only for the radical's binding to either of its atoms, and the equation tells what followed. A further try then did find a path for that cleavage, which has a record of its own.", "how_the_search_began": "at the reacting atom", "bonds_to_form": ["Si53–H83"]}, "outcome": "No barrier was found along this path. DFT followed it downhill to the reacted state. It starts 0.05 eV below the reactants apart, with the gas's nearest atom 2.5 Å from one of the surface's.", "values": [{"quantity": "barrier from the path's start to its end", "definition": "No saddle was found, in r²SCAN+rVV10. The other methods didn't test that.", "eV": {"r²SCAN+rVV10": 0.0}}, {"quantity": "reaction energy", "definition": "The energy of the path's end less that of the reactants apart. It's negative where the step releases energy. The product is the minimum in which this path ends, and may not be the lowest.", "eV": {"r²SCAN+rVV10": -1.25, "CCSD(T) on a cluster": -1.18, "HSE06-D3(BJ)": -1.16, "RPBE": -1.22, "ωB97M-V on a cluster": -1.28}, "zero_point_term_to_add_eV": {"r²SCAN+rVV10": 0.2}}], "notes": ["RPBE's values are less sure, since the program warned of the path's end (changed spin)."], "states": {"about": "All of these are r²SCAN+rVV10's, unless a key names another method. An atom's number is its place in the cell, and a bonded neighbour is any atom within about 1.3 times the sum of the covalent radii, which at a saddle can be a mere contact. Energies count from the surface before the step, with any arriving gas far away. Stiff vibrations are the harmonic ones above 1300 cm⁻¹, of the atoms around the reacting bonds alone. Bader's charges are left out where their basins were doubtful, and on a slab with covalent bonds between like atoms, where their signs can mislead. Löwdin's are on another scale, and are too positive by the electrons that their orbitals miss, as their mean shows. Atoms' moments are Hirshfeld's. A slab's gap and edges are those of the whole thin slab at its k-points, surface states and underside included, so they aren't the material's own. Those points omit Γ, so they can overstate even the slab's gap, and serve only to compare states. The dipole is the whole cell's, and is positive where its positive end is on top.", "in_order": [{"state": "the surface before the step", "is": "a minimum", "stiff_vibrations_per_cm": [2166, 2200], "bonded_neighbours_Å": {"Si53": "H81 1.49, H77 1.49, Ge46 2.38, Ge45 2.38"}, "loewdin_charges_e": {"Si53": 0.32, "mean of all atoms": 0.03}, "gap_eV": {"r²SCAN+rVV10": 1.72, "HSE06-D3(BJ)": 2.12}, "band_edges_from_the_vacuum_eV": {"r²SCAN+rVV10": {"highest_filled": -5.07, "lowest_empty": -3.34}, "HSE06-D3(BJ)": {"highest_filled": -5.27, "lowest_empty": -3.15}}, "dipole_e_Å": 0.01}, {"state": "the arriving gas", "is": "an atom of H", "bonded_neighbours_Å": {"H83": "none"}, "loewdin_charges_e": {"H83": 0.0, "mean of all atoms": 0.0}, "moments_muB": {"molecule": 1.0, "H83": 1.0}}, {"state": "the path's start", "is": "no minimum, but the point from which DFT's free relaxation began, as the potential's search placed it", "energy_eV": -0.05, "lengths_Å": {"Si53–H83": 3.18}}, {"state": "the path's end", "is": "a minimum", "energy_eV": -1.25, "lengths_Å": {"Si53–H83": 1.49}, "stiff_vibrations_per_cm": [2152, 2190, 2222], "bonded_neighbours_Å": {"Si53": "H81 1.48, H77 1.49, H83 1.49, Ge46 2.40", "H83": "Si53 1.49"}, "loewdin_charges_e": {"Si53": 0.41, "H83": -0.08, "mean of all atoms": 0.03}, "moments_muB": {"cell": -1.0, "Ge45": -0.46}, "gap_eV": {"r²SCAN+rVV10": 0.61, "HSE06-D3(BJ)": 0.94}, "dipole_e_Å": -0.02, "other_bonds_since_the_reactants": "Ge45–Si53 parted"}]}, "structures": {"about": "Positions in Å of the reacting groups and the atoms that hold them, with the vacuum along +z. The minima and saddles are r²SCAN+rVV10's. The slab is periodic in its plane, so two bonded atoms may be printed a cell apart.", "the path's start": "Ge45 9.66 4.20 13.85; Ge46 12.38 6.96 13.94; Si53 11.15 5.42 15.26; H77 12.12 4.44 15.82; H81 10.43 6.05 16.41; H83 12.09 5.70 18.29", "the path's end": "Ge45 9.63 4.21 13.78; Ge46 12.39 6.93 13.99; Si53 11.81 5.54 15.86; H77 11.98 4.10 15.56; H81 10.50 5.79 16.50; H83 12.87 5.89 16.85"}, "notes_on_the_results": {"doubts": ["By the path's end, Ge45–Si53 parted too. The search didn't ask for that, and the energies include it."]}, "run_times": ["search for the lowest product with the learned potential PET-MAD and D3(BJ), 2 runs (82 to 83 atoms): 172 to 195 s each on 16 vCPUs (Intel Xeon).", "r²SCAN+rVV10 relaxation, with the learned potential PET-MAD choosing the steps, 10 runs (80 to 83 atoms): 28 to 795 s each on 16 vCPUs (AMD EPYC, Intel Xeon).", "r²SCAN+rVV10 single point, with a search for lower electronic states, 14 runs (80 to 83 atoms): 54 to 530 s each on 16 vCPUs (AMD EPYC, AMD EPYC 9755, Intel Xeon, Intel Xeon 6975P-C).", "r²SCAN+rVV10 relaxation of a molecule in the DFT code, with the learned potential PET-MAD choosing the steps, 2 runs (1 to 2 atoms): 10 to 36 s each on 8 vCPUs (AMD EPYC).", "r²SCAN+rVV10 single point of a molecule in the DFT code, with a search for lower electronic states, 2 runs (1 to 2 atoms): 17 to 39 s each on 8 vCPUs (AMD EPYC).", "relaxations with the learned potential PET-MAD and D3(BJ) (82 atoms): 85 s on 8 vCPUs (AMD EPYC).", "search for the step's paths with the learned potential PET-MAD and D3(BJ), 2 runs (83 atoms): 330 to 633 s each on 16 vCPUs (AMD EPYC).", "starts for a second search with the learned potential PET-MAD and D3(BJ), 2 runs (83 atoms): 89 to 143 s each on 8 vCPUs (AMD EPYC).", "searches for saddles and their ends with a learned potential, and not DFT, 2 runs (83 atoms): 58 to 101 s each on one shared H100.", "r²SCAN+rVV10 search for saddles and their ends in the DFT code, with the learned potential PET-MAD choosing the steps, 2 runs (83 atoms): 733 to 2,139 s each on 16 vCPUs (AMD EPYC).", "rev-vdW-DF2 single point of a molecule in the DFT code, with a search for lower electronic states (1 atoms): 11 s on 8 vCPUs (AMD EPYC).", "RPBE single point of a molecule in the DFT code, with a search for lower electronic states (1 atoms): 8 s on 8 vCPUs (AMD EPYC).", "HSE06-D3(BJ) single point of a molecule in the DFT code, with a search for lower electronic states (1 atoms): 8 s on 8 vCPUs (AMD EPYC).", "rev-vdW-DF2 single point, with a search for lower electronic states, 4 runs (82 to 83 atoms): 93 to 202 s each on 16 vCPUs (AMD EPYC, AMD EPYC 9755, Intel Xeon).", "RPBE single point, with a search for lower electronic states, 4 runs (82 to 83 atoms): 96 to 190 s each on 16 vCPUs (AMD EPYC, AMD EPYC 9755, AMD EPYC 9R45).", "HSE06-D3(BJ) single point, with a search for lower electronic states, 4 runs (82 to 83 atoms): 460 to 801 s each on 16 vCPUs (AMD EPYC, Intel Xeon).", "r²SCAN+rVV10 force constants by finite differences in the DFT code, 6 runs (82 to 83 atoms): 589 to 3,135 s each on 16 vCPUs (AMD EPYC, AMD EPYC 9755, Intel Xeon).", "r²SCAN+rVV10 force constants by finite differences in the DFT code (1 atoms): 29 s on 8 vCPUs (AMD EPYC).", "single points on a second search's paths with the learned potential PET-MAD and D3(BJ) (83 atoms): 25 s on 4 vCPUs (AMD EPYC).", "single points of a molecule or a capped cluster in HSE06-D3(BJ), ωB97M-V, r²SCAN+rVV10, in a triple-zeta basis, in the DFT code, 4 runs (1 to 21 atoms): 4 to 91 s each on 8 vCPUs (AMD EPYC, Intel Xeon).", "CCSD(T) of a molecule or a capped cluster in a triple-zeta basis, with MP2 in a quadruple-zeta one, in the DFT code, 3 runs (20 to 21 atoms): 186 to 1,097 s each on 16 vCPUs (AMD EPYC, Intel Xeon).", "CCSD(T) of a molecule or a capped cluster in a triple-zeta basis, with MP2 in a quadruple-zeta one, in the DFT code (1 atoms): 3 s on 8 vCPUs (AMD EPYC).", "search for open lines to the bond with the learned potential PET-MAD and D3(BJ) (83 atoms): 372 s on 16 vCPUs (AMD EPYC).", "r²SCAN+rVV10 search for a direct attack in the DFT code, with the learned potential PET-MAD choosing the steps, 5 runs (83 atoms): 578 to 1,219 s each on 16 vCPUs (AMD EPYC, Intel Xeon).", "first guesses at the step's saddles with the learned potential PET-MAD and D3(BJ) (83 atoms): 141 s on 16 vCPUs (AMD EPYC).", "relaxations with a learned potential, and not DFT (83 atoms): 28 s on one shared H100.", "checks of the proposed structures with the learned potential PET-MAD and D3(BJ) (83 atoms): 18 s on 8 vCPUs (AMD EPYC).", "search for an intact product with the learned potential PET-MAD and D3(BJ) (83 atoms): 379 s on 16 vCPUs (AMD EPYC)."]}